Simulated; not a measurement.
{"formula": "Li2SnF6", "space_group": "P-31m", "property": "refractive index and optical absorption", "method": {"name": "r²SCAN by independent particles, moved to HSE06's gap, without excitons, local fields, phonons or spin–orbit coupling", "program": "dft", "known_error": "In our tests on 54 crystals with direct gaps over 1.2 eV, it missed the refractive index measured below the gap by 3% on average, while Abbe numbers were about a quarter too high, and absorption near the edge was often only half the measured."}, "notes": ["The onsets rest on HSE06's gap, which is too narrow in such halides, and leave out excitons, which lower a real edge and so take back part of that error. In our tests on five, that gap lay from 1.5 eV under the measured edge of absorption to 0.3 above it.", "The remaining notes are on the crystal's structure and ground state.", "The gap of a halide in r²SCAN is typically 25 to 35% too narrow, by our tests."], "caution": "The crystal's structure or ground state is in some doubt; see the notes after the results.", "values": {"refractive_index_at_long_wavelengths": 1.46, "electronic_permittivity": 2.12, "refractive_index_at_589_nm": 1.46, "birefringence_at_long_wavelengths": 0.001, "birefringence_at_589_nm": 0.001, "abbe_number": 94, "onset_of_direct_absorption_at_1_per_μm_eV": 7.88, "onset_above_band_gap_eV": 0.04, "onset_of_direct_absorption_at_10_per_μm_eV": 8.17, "direct_absorption_at_589_nm_per_μm": 0, "efficiency_of_an_ideal_solar_cell_0.5_μm_thick_by_direct_absorption_percent": 0.0}, "structure": {"cell": {"a": 4.924, "c": 4.554}, "sites": [["Li", "2c", "1/3", "2/3", 0], ["Sn", "1b", 0, 0, 0.5], ["F", "6k", 0.3269, 0, 0.2466]], "relaxed_in": "r²SCAN", "starting_structure": "a calculated one from the Materials Project"}, "ground_state": {"method": "r²SCAN", "program": "dft", "energy_above_hull_meV_per_atom": 0, "magnetic_order": "none"}, "notes_on_the_results": {"notes": ["Every transition is moved up by 1.48 eV, which makes the least direct gap 7.85 eV, as in HSE06. That is also its band gap, to within 0.02 eV.", "The transition across r²SCAN's least direct gap, at Γ, is allowed: its Kane energy 2|p|²/m is 1.55 eV, as a mean over polarisations (0.00 across c and 4.6 along c). Another strong transition lies only 0.13 eV higher, and isn't counted.", "Some polarisation reaches 1 per μm at 7.85 eV, and at 7.96 eV all of them do, a spread of 0.11 eV. By axis, it is first reached at 7.96 eV across c and 7.85 eV along c.", "Up to 15 eV, the mean ε₂, smoothed by 0.1 eV, has peaks of 1.4 at 9.4 eV, 0.76 at 10.7 eV, 2.0 at 11.8 eV and 2.3 at 14.1 eV.", "The remaining notes are on the crystal's structure and ground state.", "Learned potentials relaxed some other structures of this formula and put them higher, and DFT didn't calculate them, so one may still be lower."]}, "run_times": {"this_property": ["HSE06 single point with band energies (9 atoms, 4×4×4 k-mesh, bands at 1 k-point): 8 s on 16 vCPUs (AMD EPYC).", "r²SCAN single point with independent-particle optics (9 atoms, 6×6×6 k-mesh, 56 bands, k·p interpolation between the k-points): 27 s on 4 vCPUs (Intel Xeon).", "r²SCAN single point with independent-particle optics (9 atoms, 6×6×6 k-mesh, 1 k-point for the optics, 17 empty bands): 8 s on 4 vCPUs (Intel Xeon).", "Together these used 4.5 vCPU-minutes."]}}